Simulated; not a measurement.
{"material": "amorphous La₀.₈Si₀.₂O₁.₆ on 4H-SiC", "family": "amorphous insulators on GaN and silicon carbide", "design": {"channel": "4H-SiC", "host": "La", "guest": "Si", "share": 0.2, "nitrogen": 0}, "what": "one cell of amorphous La₀.₈Si₀.₂O₁.₆", "formula": "La28O56Si7", "method": "Quenched from the melt with the learned potential PET-MAD, which also gave the vibrations, and relaxed with its cell in r²SCAN (our DFT code). The gap with vibrations is from one snapshot, so its difference from the gap at rest is noisy. A gap is at Γ. It passes over one filled level for every 20 anions, and up to as many empty ones that are spread over fewer than ten atoms. The optical permittivity is from r²SCAN in VASP.", "check_against_measurements": {"summary": "Barriers for holes were compared with 18 photoemission values from three groups, mostly of simple oxides on GaN. A change of insulator within one group's values was 0.63 eV off, against 1.03 eV for predicting no change, but among the metal oxides alone it was hardly better than predicting no change. Barriers for electrons failed the same check (1.6 eV off, no better than no change), and oxynitrides, the interface's own dipole and the other properties are unchecked.", "properties": {"barrier for holes": {"bar": "missed, with an error in a change of 0.63 eV, where 0.5 was allowed and predicting no change gives 1.03", "least_change_taken_as_resolved": "0.65 eV"}}, "failed": {"barrier for electrons": "an error in a change of 1.63 eV, against a bar of 0.50 and 1.60 for predicting no change"}}, "known_limit": "Against 12 measured cases on GaN and SiC, ten of this method's conduction edges were within about 0.8 eV, as often high as low. MgO's was about 3 eV too low, and that of an oxide of Al and Ti 1.5 eV too high. So a change in the barrier for electrons between insulators was no better than predicting none.", "caveats": ["By our own rule, a cell is partly crystallised if its cations' strongest Bragg peak is over half a perfect crystal's. Glassy ones have 0.15 to 0.4 of it, and some lie between.", "The hybrid's gaps of these glasses can miss those of real films by about 2 eV either way. Silica's is 9.9 eV against a measured 8.9 (Afanas'ev and Stesmans, 2000), and MgO's barriers on GaN are 2.3 eV for holes and 0.1 for electrons, against a measured 1.2 and 2.8 (Supardan and colleagues, 2019)."], "quench_ps": 13.8, "partly_crystallised": false, "density_g_cm3": 5.505, "optical_permittivity_zz": 3.887, "gap_ev": {"r2scan": 4.034, "hse06": 5.101, "dielectric_dependent_pbe0": 5.905, "dielectric_dependent_pbe0_with_vibrations": 5.698}, "cations": {"La": {"anions_around": 6.643, "median_bond_angstrom": 2.484}, "Si": {"anions_around": 4.0, "median_bond_angstrom": 1.636}}, "largest_force_left_ev_angstrom": 0.064, "structure_from_learned_potential": {"lattice_angstrom": [[11.413, 0.0, 0.0], [0.0, 11.413, 0.0], [0.0, 0.0, 11.413]], "sites_fractional": [["O", 0.0641, 0.2817, 0.1614], ["La", 0.1351, 0.7147, 0.9635], ["O", 0.349, 0.3245, 0.7487], ["O", 0.7577, 0.6576, 0.8215], ["La", 0.6942, 0.3759, 0.753], ["Si", 0.7781, 0.7466, 0.3484], ["O", 0.7457, 0.7838, 0.0369], ["O", 0.6026, 0.0213, 0.0543], ["La", 0.6878, 0.8001, 0.6663], ["O", 0.0429, 0.1174, 0.8066], ["La", 0.6864, 0.2774, 0.3405], ["O", 0.8421, 0.3588, 0.1624], ["O", 0.4076, 0.3862, 0.5383], ["O", 0.311, 0.4277, 0.2024], ["O", 0.7691, 0.9617, 0.5807], ["La", 0.9151, 0.386, 0.5168], ["Si", 0.4182, 0.8774, 0.6157], ["O", 0.8946, 0.8268, 0.3603], ["O", 0.6861, 0.8255, 0.2737], ["O", 0.68, 0.1773, 0.8172], ["O", 0.0133, 0.434, 0.3208], ["La", 0.02, 0.6445, 0.3371], ["La", 0.5468, 0.8073, 0.1208], ["O", 0.3307, 0.1071, 0.787], ["La", 0.4484, 0.6598, 0.8507], ["O", 0.0841, 0.5022, 0.8707], ["La", 0.434, 0.1219, 0.2084], ["O", 0.6888, 0.4029, 0.956], ["O", 0.5682, 0.6142, 0.0244], ["La", 0.7032, 0.2088, 0.0248], ["O", 0.2423, 0.5556, 0.4152], ["La", 0.958, 0.6091, 0.7484], ["O", 0.8201, 0.8753, 0.8242], ["O", 0.7037, 0.4113, 0.5066], ["La", 0.8455, 0.0737, 0.7566], ["O", 0.8708, 0.0886, 0.0082], ["O", 0.5183, 0.9785, 0.6433], ["La", 0.0691, 0.1124, 0.0313], ["O", 0.3907, 0.8883, 0.9916], ["O", 0.8789, 0.1977, 0.5993], ["Si", 0.2675, 0.9265, 0.0491], ["O", 0.215, 0.2646, 0.925], ["La", 0.1909, 0.968, 0.3442], ["O", 0.4884, 0.7715, 0.5513], ["O", 0.0985, 0.6052, 0.1435], ["O", 0.325, 0.9514, 0.5358], ["La", 0.5996, 0.9563, 0.4182], ["La", 0.5674, 0.561, 0.424], ["O", 0.2251, 0.8259, 0.1386], ["O", 0.3119, 0.5937, 0.996], ["O", 0.1035, 0.7597, 0.7472], ["La", 0.516, 0.0099, 0.8669], ["O", 0.4553, 0.9372, 0.2731], ["O", 0.9086, 0.2434, 0.3482], ["La", 0.489, 0.4447, 0.1054], ["O", 0.8933, 0.4147, 0.7242], ["Si", 0.8067, 0.7632, 0.9106], ["O", 0.5714, 0.2599, 0.1728], ["La", 0.2192, 0.3622, 0.3861], ["O", 0.0845, 0.9913, 0.5317], ["O", 0.0123, 0.5968, 0.5468], ["O", 0.9326, 0.7061, 0.9494], ["O", 0.1665, 0.9313, 0.9461], ["La", 0.832, 0.9527, 0.1632], ["La", 0.2917, 0.655, 0.2433], ["Si", 0.9557, 0.3272, 0.2421], ["O", 0.3416, 0.8257, 0.7242], ["La", 0.9102, 0.0506, 0.4513], ["O", 0.5685, 0.8182, 0.831], ["La", 0.1676, 0.4373, 0.0503], ["La", 0.7621, 0.5492, 0.0855], ["O", 0.1767, 0.7742, 0.3838], ["O", 0.5192, 0.4868, 0.7245], ["La", 0.0846, 0.3147, 0.7535], ["O", 0.3077, 0.548, 0.6919], ["O", 0.4844, 0.6567, 0.264], ["O", 0.2619, 0.0521, 0.115], ["O", 0.0174, 0.0137, 0.224], ["O", 0.1187, 0.329, 0.5626], ["Si", 0.3949, 0.4396, 0.6702], ["O", 0.4467, 0.2319, 0.9511], ["O", 0.6257, 0.4669, 0.2582], ["O", 0.8167, 0.6311, 0.2748], ["La", 0.162, 0.9611, 0.7209], ["La", 0.209, 0.6835, 0.5724], ["La", 0.3932, 0.1604, 0.5533], ["O", 0.2937, 0.1624, 0.3776], ["O", 0.715, 0.709, 0.4702], ["O", 0.7431, 0.0628, 0.3111], ["O", 0.536, 0.1513, 0.4176], ["Si", 0.3388, 0.2304, 0.8614]]}, "structure_after_r2scan": {"lattice_angstrom": [[12.231, -0.052, -0.075], [-0.052, 11.422, 0.095], [-0.075, 0.095, 10.758]], "sites_fractional": [["O", 0.0552, 0.2883, 0.1425], ["La", 0.1369, 0.7255, 0.9609], ["O", 0.4066, 0.3164, 0.7499], ["O", 0.7663, 0.6608, 0.8307], ["La", 0.6907, 0.3834, 0.7452], ["Si", 0.7824, 0.7387, 0.367], ["O", 0.7522, 0.7673, 0.0547], ["O", 0.6254, 0.0146, 0.0511], ["La", 0.6771, 0.8094, 0.6864], ["O", 0.0396, 0.1042, 0.81], ["La", 0.6839, 0.2705, 0.3477], ["O", 0.8455, 0.3651, 0.1396], ["O", 0.3999, 0.3821, 0.5177], ["O", 0.307, 0.4242, 0.1942], ["O", 0.7654, 0.9673, 0.5916], ["La", 0.9094, 0.3952, 0.5057], ["Si", 0.4151, 0.8701, 0.6096], ["O", 0.8857, 0.8288, 0.3664], ["O", 0.6833, 0.8036, 0.2883], ["O", 0.681, 0.1825, 0.8177], ["O", 0.0052, 0.4385, 0.3077], ["La", 0.0213, 0.651, 0.3278], ["La", 0.5533, 0.8106, 0.1112], ["O", 0.3243, 0.1104, 0.7652], ["La", 0.4427, 0.6542, 0.8437], ["O", 0.0818, 0.5127, 0.8563], ["La", 0.4346, 0.1164, 0.1964], ["O", 0.6705, 0.4044, 0.9602], ["O", 0.5563, 0.6139, 0.0246], ["La", 0.7095, 0.2147, 0.033], ["O", 0.2179, 0.5455, 0.4105], ["La", 0.9497, 0.6149, 0.7458], ["O", 0.8054, 0.8833, 0.8435], ["O", 0.7042, 0.3998, 0.517], ["La", 0.8438, 0.0765, 0.7684], ["O", 0.8705, 0.0972, 0.0077], ["O", 0.5089, 0.9729, 0.6442], ["La", 0.0616, 0.1026, 0.0388], ["O", 0.3977, 0.9365, 0.0149], ["O", 0.8944, 0.2017, 0.6039], ["Si", 0.2717, 0.9405, 0.0551], ["O", 0.2237, 0.2823, 0.89], ["La", 0.1901, 0.9662, 0.3481], ["O", 0.4934, 0.7712, 0.5486], ["O", 0.115, 0.6087, 0.1421], ["O", 0.3265, 0.9485, 0.5287], ["La", 0.6076, 0.9554, 0.4209], ["La", 0.5795, 0.5649, 0.4394], ["O", 0.2388, 0.8299, 0.1432], ["O", 0.307, 0.6096, 0.9856], ["O", 0.101, 0.7668, 0.74], ["La", 0.5201, 0.0256, 0.8673], ["O", 0.4776, 0.9342, 0.2693], ["O", 0.9045, 0.2454, 0.3353], ["La", 0.4872, 0.4481, 0.1238], ["O", 0.8815, 0.4228, 0.7259], ["Si", 0.8152, 0.763, 0.9236], ["O", 0.5679, 0.2583, 0.1741], ["La", 0.2072, 0.3537, 0.377], ["O", 0.0861, 0.0082, 0.5209], ["O", 0.0072, 0.5902, 0.542], ["O", 0.9407, 0.7278, 0.9554], ["O", 0.1819, 0.937, 0.9412], ["La", 0.8232, 0.9486, 0.1586], ["La", 0.2933, 0.6528, 0.2496], ["Si", 0.9519, 0.3325, 0.225], ["O", 0.3403, 0.809, 0.7183], ["La", 0.9123, 0.0521, 0.4492], ["O", 0.5556, 0.8218, 0.8574], ["La", 0.1776, 0.4416, 0.0328], ["La", 0.7458, 0.5457, 0.0962], ["O", 0.174, 0.77, 0.3988], ["O", 0.5286, 0.5009, 0.6807], ["La", 0.0591, 0.3062, 0.7494], ["O", 0.321, 0.5285, 0.6981], ["O", 0.4741, 0.6238, 0.2738], ["O", 0.2466, 0.058, 0.1335], ["O", 0.0091, 0.0029, 0.2216], ["O", 0.1032, 0.3364, 0.5588], ["Si", 0.4098, 0.4343, 0.6567], ["O", 0.4232, 0.2016, 0.9646], ["O", 0.6373, 0.4646, 0.262], ["O", 0.8224, 0.6205, 0.2987], ["La", 0.1681, 0.9647, 0.712], ["La", 0.1988, 0.6559, 0.5874], ["La", 0.4003, 0.1591, 0.548], ["O", 0.2982, 0.1629, 0.3725], ["O", 0.7288, 0.702, 0.5017], ["O", 0.7468, 0.0621, 0.3099], ["O", 0.5426, 0.1475, 0.4157], ["Si", 0.3398, 0.2275, 0.8504]]}, "run_times": ["r²SCAN and HSE06 on the channel's crystal in our DFT code (8 atoms): 8 s on 16 vCPUs (Intel Xeon).", "melt, quench and vibrations of the glass with PET-MAD, 6 runs (91 atoms): 763 to 1,144 s each on 4 vCPUs (Intel Xeon).", "r²SCAN relaxation of the glass in our DFT code, 6 runs (91 atoms): 180 to 575 s each on 16 vCPUs (AMD EPYC, Intel Xeon).", "levels of the glass in our DFT code, once with HSE06 and twice with dielectric-dependent PBE0, 6 runs (91 atoms): 192 to 446 s each on 16 vCPUs (AMD EPYC, Intel Xeon).", "melt and quench of the insulator on the channel with PET-MAD, 10 runs (271 atoms): 751 to 9,684 s each on 16 vCPUs (AMD EPYC, Intel Xeon).", "r²SCAN relaxation of the stack in our DFT code, 10 runs (367 atoms): 260 to 487 s each on 16 vCPUs (AMD EPYC)."]}